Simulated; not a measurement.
{"formula": "AgSbS2", "space_group": "Fdd2", "property": "refractive index and optical absorption", "method": {"name": "r²SCAN by independent particles, moved to HSE06's gap, without excitons, local fields, phonons or spin–orbit coupling", "program": "dft", "known_error": "In our tests on 54 crystals with direct gaps over 1.2 eV, it missed the refractive index measured below the gap by 3% on average, while Abbe numbers were about a quarter too high, and absorption near the edge was often only half the measured."}, "notes": ["If p, d or f levels of Sb form a band edge, spin–orbit coupling mixes them, which can brighten a weak or forbidden transition, though not one that parity forbids, and can shrink the spread between polarisations.", "The onsets share the error of HSE06's gap. In our tests on 80 compounds of Cu or Ag, HSE06 missed the measured gap by 0.35 eV on average, and was usually too narrow.", "Coordinates of k are in the reciprocal axes of the conventional cell.", "The remaining notes are on the crystal's structure and ground state.", "r²SCAN puts Cu's and Ag's filled d levels too high, so such a compound's gap is typically 0.6 to 1.1 eV too narrow, and can close.", "With spin–orbit coupling a gap in r²SCAN is usually too narrow, so it needn't be nearer the real one than the gap without."], "caution": "Some of these results are doubtful; see the notes after them.", "values": {"refractive_index_at_long_wavelengths": 3.55, "electronic_permittivity": 12.6, "refractive_index_at_589_nm": 4.42, "refractive_index_at_589_nm_by_polarisation": {"along a": 4.2, "along b": 4.96, "along c": 4.11}, "birefringence_at_long_wavelengths": 0.356, "birefringence_at_589_nm": 0.85, "abbe_number": null, "onset_of_direct_absorption_at_1_per_μm_eV": 1.27, "onset_above_band_gap_eV": 0.13, "onset_of_direct_absorption_at_10_per_μm_eV": 1.85, "direct_absorption_at_589_nm_per_μm": 19, "efficiency_of_an_ideal_solar_cell_0.5_μm_thick_by_direct_absorption_percent": 28.0}, "measured": ["Measured on AgSbS2 (miargyrite, C2/c): size of the birefringence 0.45 (at 589 nm)."], "structure": {"cell": {"a": 7.879, "b": 11.148, "c": 8.077}, "sites": [["Ag", "8a", 0, 0, 0], ["Sb", "8a", 0, 0, 0.4786], ["S", "16b", 0.0207, 0.251, 0.939]], "relaxed_in": "r²SCAN", "starting_structure": "a calculated one from the Alexandria database"}, "ground_state": {"method": "r²SCAN", "program": "dft", "energy_above_hull_meV_per_atom": 39, "magnetic_order": "none"}, "notes_on_the_results": {"notes": ["Every transition is moved up by 0.31 eV, which makes the least direct gap 1.22 eV, as in HSE06. The band gap in HSE06 is 1.14 eV, and without phonons nothing is absorbed between the two.", "The transition across r²SCAN's least direct gap, at a point near k = (0, 0, 0.92), is weak: its Kane energy 2|p|²/m is 0.96 eV, as a mean over polarisations (1.5 along a, 1.3 along b and 0.00 along c). That is summed over the 2 transitions within about 0.03 eV of the lowest. The first transition at that point whose mean Kane energy is 1 eV or more lies 0.41 eV higher.", "Some polarisation reaches 1 per μm at 1.24 eV, and at 1.46 eV all of them do, a spread of 0.22 eV. By axis, it is first reached at 1.26 eV along a, 1.24 eV along b and 1.46 eV along c.", "Up to 8 eV, the mean ε₂, smoothed by 0.1 eV, has a peak of 17 at 3.2 eV.", "Light of 589 nm lies above the direct gap, so the index there is the real part of a complex one, which we haven't tested and which can change fast with the wavelength. The mean index doesn't rise from 656 nm to 486, where it is 4.52 and 4.27, so it has no Abbe number.", "Sunlight (AM1.5G) offers 42.9 mA/cm² above the band gap of 1.14 eV, of which a film 500 nm thick on a mirror, with no reflection at its front, absorbs 36.1 by direct transitions. With only the radiative loss of a perfect absorber with that gap, a film's efficiency would be 28.0%.", "Spin–orbit coupling, which is left out, narrows the least direct gap by 0.05 eV, and may move the onsets by as much.", "The remaining notes are on the crystal's structure and ground state.", "The crystal lies 39 meV per atom above another structure of this formula, a measured one (COD 9002733) in space group C2/c."]}, "run_times": {"this_property": ["HSE06 single point with band energies (8 atoms, 5×5×5 k-mesh, bands at 10 k-points): 27 s on 16 vCPUs (AMD EPYC).", "HSE06 single point (8 atoms, 5×5×5 k-mesh): 22 s on 16 vCPUs (AMD EPYC).", "r²SCAN single point with independent-particle optics (8 atoms, 200 k-points, 100-point k-mesh for the optics, 80 bands, k·p interpolation between the k-points): 39 s on 4 vCPUs (AMD EPYC).", "r²SCAN single point with independent-particle optics (8 atoms, 200 k-points, 1 k-point for the optics, 13 empty bands): 20 s on 4 vCPUs (AMD EPYC).", "Together these used 17 vCPU-minutes."]}}